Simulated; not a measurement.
{"formula": "CeIr2", "space_group": "Fd-3m", "property": "relaxed structure and ground state", "method": {"name": "r²SCAN", "program": "dft", "in_general": "The crystal is relaxed with density functional theory in a plane-wave PAW code, using r²SCAN, a meta-GGA functional, with spin. DFT starts from a learned potential's guess (PET-MAD or PET-OMat) where that lies near the starting structure, and from the starting structure too where the guess goes far. A few collinear magnetic orders are tried wherever a moment survives, and the relaxation keeps the starting symmetry unless such an order lowers it. All this is at 0 K, for perfectly ordered crystals, without zero-point energy, spin–orbit coupling, a Hubbard U or long-range dispersion forces."}, "notes": ["r²SCAN leaves the 4f electron of trivalent Ce at the Fermi level, which can make an insulator a metal. A partly filled 4f shell has several states in r²SCAN, and a calculation can end in one that is up to 0.1 eV per atom above the lowest."], "caution": "Some of these results are doubtful; see the notes after them.", "structure": {"origin_choice": 2, "cell": {"a": 7.584}, "sites": [["Ce", "8a", 0.125, 0.125, 0.125], ["Ir", "16d", 0.5, 0.5, 0.5]], "relaxed_in": "r²SCAN", "starting_structure": "a calculated one from the Materials Project", "before_relaxation": {"space_group": "Fd-3m", "origin_choice": 2, "cell": {"a": 7.595}, "sites": [["Ce", "8a", 0.125, 0.125, 0.125], ["Ir", "16d", 0.5, 0.5, 0.5]]}}, "values": {"volume_Å3_per_atom": 18.18, "density_g_per_cm3": 15.97, "formation_energy_eV_per_atom": -0.823, "cohesive_energy_eV_per_atom": 6.9, "band_gap_eV": 0.0, "magnetic_order": "ferromagnetic", "net_spin_moment_μB_per_formula_unit": 0.4, "largest_atomic_spin_moment_μB": 0.36}, "notes_on_the_results": {"notes": ["Relaxed CeIr₂: space group Fd-3m, 6 atoms in the primitive cell, 18.18 Å³ per atom, 15.97 g/cm³", "Neighbours: Ce has 12 Ir at 3.14 Å and 4 Ce at 3.28 Å. Ir has 6 Ir at 2.68 Å and 6 Ce at 3.14 Å [icosahedron].", "Formation energy: −0.823 eV per atom, from fcc Ce (space group Fm-3m) and fcc Ir (space group Fm-3m).", "Cohesive energy: 6.90 eV per atom, from free atoms. The elements' own are Ce 3.97, Ir 7.12. The calculated values leave out spin–orbit coupling, which lowers the cohesive energy of this crystal by 0.49 eV per atom, to 6.41. That estimate has only the changes in the elements' own cohesive energies.", "Magnetism: undecided, since the lowest states are too close to rank with confidence. One has no moments, and the results here are for another, which is ferromagnetic, with a net moment of 0.40 μB per formula unit (μ₀M = 0.085 T). The moments within atomic spheres, whose radii are about 0.4 of each atom's shortest bond and so grow with it, are Ce 0.36, Ir −0.03 μB. DFT often gives a metal weak moments that the real one lacks, so these may not be real.", "This is the lowest state found from six collinear starts. On the structure relaxed from parallel spins, rougher runs with fewer k-points give the states these energies in meV per Ce, by the share of Ce–Ce pairs that are opposed: parallel with another filling of the orbitals, −15.2; no moments, −11.5; parallel, 0; 1/4 at 3.28 Å (0.6 μB on Ce), +9.3. With each relaxed and with the full k-points, the best other state lies 3.5 meV per Ce higher.", "Band gap (r²SCAN): none, so it is a metal. The density of states at the Fermi level, averaged over about 0.1 eV, is 1.36 per eV per atom. Its spin polarisation is 4%, in favour of the majority spin.", "Spin–orbit coupling: nothing is counted, since its runs didn't find the ground state's magnetic state again. In r²SCAN their gaps are none with it and none without it, on their own k-mesh.", "Spin moments in μB with the coupling (and without it, on the same k-mesh), started from the ground state's own along c: Ce 0.00 (0.70), net 0.00 (0.74) per formula unit. Orbital moments aren't counted, and trivalent Ce's opposes its spin and is usually larger, so a small change in its spin doesn't show that the coupling matters little."]}, "run_times": {"this_calculation": ["r²SCAN single point, 11 runs: from 5 s (6 atoms, 7×7×7 k-mesh, light settings) to 3.2 min (6 atoms, 7×7×7 k-mesh, spin-polarised, light settings) on 4 vCPUs, summing to 10 min.", "r²SCAN single point (12 atoms, 216 k-points, spin-polarised, light settings): 46 s on 16 vCPUs (AMD EPYC).", "r²SCAN relaxation, 3 runs (6 atoms, 7×7×7 k-mesh): from 17 s (4 steps) to 56 s (spin-polarised, 4 steps) on 4 vCPUs (AMD EPYC), summing to 97 s.", "r²SCAN single point with band energies (6 atoms, 9×9×9 k-mesh, bands at 72 k-points, spin-polarised): 1.9 min on 4 vCPUs (AMD EPYC).", "r²SCAN single point with density of states (6 atoms, 6×6×6 k-mesh, 12×12×12 k-mesh for the density of states, spin-polarised): 31 s on 4 vCPUs (AMD EPYC).", "r²SCAN+SOC single point with density of states (6 atoms, 6×6×6 k-mesh, 12×12×12 k-mesh for the density of states): 2.0 min on 16 vCPUs (AMD EPYC).", "Together these used 1.7 vCPU-hours."]}}